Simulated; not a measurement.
{"formula": "Mn", "space_group": "Cmcm", "property": "electric field gradients and quadrupole couplings", "method": {"name": "r²SCAN", "program": "dft", "known_error": "In our tests on 74 crystals, none a known magnet or with a U, 83 quadrupole couplings lay typically 10% from the measured ones, but small ones can be far off, and in four salts with nearly degenerate d orbitals Fe's Mössbauer splittings were mostly 1.6 to 3 times too large."}, "notes": ["The gradients are for atoms at rest. Vzz is the tensor's principal value of largest size. A coupling is the size of eQVzz/h, for the isotope's tabulated quadrupole moment Q (Stone, IAEA, INDC(NDS)-0833, 2021).", "The gradients are those of the magnetic state, whose order, uneven filling of the orbitals or slight distortion can give a site a gradient or an asymmetry that the structure's symmetry forbids. Where it makes a site's atoms differ, the largest is given. An NQR line leaves out the hyperfine field of that order, which would split it.", "The remaining notes are on the crystal's structure and ground state.", "r²SCAN can give a metal moments that are too large, or that the real one lacks, and can choose the wrong order.", "r²SCAN's large moments on Mn made several metals' volumes over 5% too large in our tests."], "values": {"sites": {"Mn": {"Vzz_1e21_V_per_m2": 1.31, "asymmetry": 0.56, "Vzz_axis": "along a (towards a neighbouring Mn)", "isotope": "55Mn", "quadrupole_coupling_size_MHz": 10.5, "highest_NQR_line_MHz": 2.99}}}, "structure": {"cell": {"a": 2.822, "b": 4.683, "c": 4.443}, "sites": [["Mn", "4c", 0, 0.1907, 0.25]], "relaxed_in": "r²SCAN", "starting_structure": "a calculated one from the Alexandria database"}, "ground_state": {"method": "r²SCAN", "program": "dft", "energy_above_hull_meV_per_atom": 0, "magnetic_order": "antiferromagnetic"}, "notes_on_the_results": {"notes": ["By Löwdin's projections, Mn's d orbitals hold 5.59 electrons, and dxy + dx²−y² − (dxz + dyz)/2 − dz² is +0.01, with z along the axis of Vzz. These counts move charge from anions to cations, so they compare only between sites with like neighbours, and to about 0.03 electron. A positive imbalance makes Vzz more positive, but uneven p orbitals, which aren't counted, often outweigh it.", "The remaining notes are on the crystal's structure and ground state.", "The crystal's relaxation began in space group P6_3/mmc with 2 atoms in the primitive cell, and didn't keep that symmetry."]}, "run_times": {"this_property": ["r²SCAN single point with electric field gradients, 2 runs (4 atoms, spin-polarised): 27 s (6,552 k-points) and 53 s (16,524 k-points) on 16 vCPUs (AMD EPYC).", "r²SCAN single point (4 atoms, 3,520 k-points, spin-polarised): 17 s on 16 vCPUs (AMD EPYC).", "Together these used 26 vCPU-minutes."]}}